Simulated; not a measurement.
{"material": "amorphous Al₅₀Si₅₀ oxide", "family": "amorphous high-κ oxides", "design": {"base": "Al", "second": "Si", "second_percent": 50, "third": null, "third_percent": 0, "fourth": null, "fourth_percent": 0, "nitrogen": 0}, "nominal_atomic_percent": {"Al": 18.18, "O": 63.64, "Si": 18.18}, "method": "The learned potential PET-MAD-S 1.6 cooled 6 melts of about 99 atoms (starting temperature 3800 to 4400 K) at 84 to 96 K/ps, with its pressure corrected to DFT's, to 45% of their starting temperature, and then to 300 K in a few ps. r²SCAN+rVV10 then relaxed each glass's atoms and volume at 0 K. Springs kept the hot anions from pairing. So fast a quench leaves more disorder than a real glass has, and the composition may really crystallise or unmix. VASP then calculated the cells in r²SCAN+rVV10 at one k-point, without spin. A cell counts as relaxed if no force is over 0.15 eV/Å. A learned potential proposes how the ions follow a strain or a field, and directions in which it slides are pinned. That can leave one cell's modulus a fifth too high. The moduli are Voigt's averages, an upper bound. Neighbours are counted within 1.32 times the cation's usual distance to its three nearest anions, and their means are over the cations. The mean bond length averages each kind of bond's median. The formation energy is from the elements' crystals and molecules, whose runs had their own cutoff and k-meshes, with no correction. The electrons' responses are plain r²SCAN's. The spectrum is of independent electrons on a finer mesh, with the empty bands raised by HSE06's shift. Tauc's line is fitted where α is 30,000 to 200,000 per cm, and no gap is given where it ends well below the cells' lowest transitions. The index is at 633 nm, from ε∞ in a finite field, with that spectrum's dispersion.", "check_against_measurements": {"summary": "Against measurements on dense films and bulk glasses of oxides and oxynitrides, this method's mean error, and its root-mean-square error in a change, were: density 1% low and 5% (45 cases); Young's modulus 18% low and 21% (29 cases); index 1% high and 3% (34 cases); dielectric constant κ 3% low and 37% (76 cases); Tauc gap 13% low and 23% (31 cases, and 1 with no value). Over amorphous materials of all sorts, they were 1% high and 2% for 50 bond lengths, and 1% high and 13% for 53 coordination numbers. No formation energy or thermal conductivity was compared.", "properties": {"density": {"bar": "met", "least_change_taken_as_resolved": "12%"}, "Young's modulus": {"bar": "missed, with an error in a change of 21% (23% among films), against a bar of 11% and 64% for predicting no change", "least_change_taken_as_resolved": "26%"}, "refractive index": {"bar": "missed, with an error in a change of 4.1% among films, against a bar of 3.5% and 19% for predicting no change", "least_change_taken_as_resolved": "7%"}, "dielectric constant κ": {"bar": "missed, with an error in a change of 37% (45% among films), against a bar of 15% and 90% for predicting no change", "least_change_taken_as_resolved": "57%"}, "Tauc gap": {"bar": "missed, with an error in a change of 23%, against a bar of 9% and 39% for predicting no change", "least_change_taken_as_resolved": "26%"}, "mean bond length": {"bar": "missed, with an error in a change of 2.7% among films, against a bar of 2% and 22% for predicting no change", "least_change_taken_as_resolved": "4%"}, "mean coordination number": {"bar": "missed, with an error in a change of 13% (15% among films), against a bar of 10% and 69% for predicting no change", "least_change_taken_as_resolved": "17%"}}}, "density_g_per_cm3": {"mean": 2.562, "standard_error": 0.032, "cells": 6}, "youngs_modulus_gpa": {"mean": 86.507, "standard_error": 2.426, "cells": 6}, "refractive_index": {"mean": 1.552, "standard_error": 0.007, "cells": 4}, "static_dielectric_constant": {"mean": 5.721, "standard_error": 0.265, "cells": 4}, "tauc_gap_ev": {"mean": 6.286, "standard_error": 0.065, "cells": 4}, "mean_coordination": {"mean": 4.171, "standard_error": 0.022, "cells": 6}, "mean_bond_length_angstrom": {"mean": 1.713, "standard_error": 0.003, "cells": 6}, "formation_energy_ev_per_atom": {"mean": -3.038, "standard_error": 0.004, "cells": 6}, "reuss_lower_bound_on_youngs_modulus_gpa": 76.719, "neighbours": {"Al": {"O": {"number": 4.315, "median_distance_angstrom": 1.801}}, "O": {"Al": {"number": 1.233, "median_distance_angstrom": 1.801}, "Si": {"number": 1.151, "median_distance_angstrom": 1.618}}, "Si": {"O": {"number": 4.028, "median_distance_angstrom": 1.618}}}, "spectrum": {"note": "Near and below the gap it includes the defect states that so fast a quench leaves.", "photon_energy_ev": [5.3, 5.8, 6.3, 6.8, 7.3, 7.8, 8.3, 8.8, 9.3], "epsilon_2": [0.0, 0.006, 0.02, 0.054, 0.137, 0.299, 0.457, 0.639, 0.823]}, "notes_on_the_results": {"remarks": ["HSE06's highest filled and lowest empty levels at Γ, which may be a defect's, lie 5.62, 5.15, 6.03, 5.56 eV apart in the cells. It puts the six levels on each side of the gap 1.16 eV further apart, on average, than r²SCAN does.", "Tauc's line is fitted to the cells' mean r²SCAN spectrum of independent electrons, raised by that much, where α is 30,000 to 200,000 cm⁻¹. α first reaches 10,000 cm⁻¹ at 6.75 eV and 100,000 cm⁻¹ at 8.25 eV.", "The cells' own indices are 1.550, 1.562, 1.533, 1.563, and those cells' mean density is 2.581 g/cm³."]}, "run_times": ["melt and quench on the learned potential PET-MAD-S 1.6, 6 runs (99 atoms): 3,460 to 7,322 s each on 4 vCPUs (AMD EPYC, Intel Xeon).", "r²SCAN+rVV10 relaxation in VASP, 6 runs (99 atoms): 212 to 810 s each on 16 vCPUs (AMD EPYC, Intel Xeon).", "r²SCAN response to a field in VASP, 4 runs (99 atoms): 563 to 975 s each on 16 vCPUs (AMD EPYC, Intel Xeon).", "r²SCAN+rVV10 force constants in VASP, 4 runs (99 atoms): 363 to 552 s each on 16 vCPUs (AMD EPYC, Intel Xeon).", "r²SCAN+rVV10 elastic constants in VASP, 6 runs (99 atoms): 612 to 950 s each on 16 vCPUs (AMD EPYC, Intel Xeon).", "HSE06 levels in VASP, 4 runs (99 atoms): 80 to 132 s each on 16 vCPUs (AMD EPYC, Intel Xeon).", "r²SCAN optical spectrum in VASP, 4 runs (99 atoms): 340 to 632 s each on 16 vCPUs (AMD EPYC, Intel Xeon)."]}